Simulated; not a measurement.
{"formula": "MgAuAs", "space_group": "F-43m", "property": "band gap", "method": {"name": "HSE06, without phonons or spin–orbit coupling, but for the values that name the coupling", "program": "dft", "known_error": "In our tests HSE06 closed several narrow gaps, of up to 0.3 eV, and an optical one of 0.75 eV. A zero can also be false where the real crystal has a lower symmetry."}, "structure": {"cell": {"a": 6.222}, "sites": [["Mg", "4a", 0, 0, 0], ["Au", "4c", 0.25, 0.25, 0.25], ["As", "4b", 0.5, 0.5, 0.5]], "relaxed_in": "r²SCAN", "starting_structure": "a calculated one, made by putting other elements into a structure from the Materials Project or the Crystallography Open Database and relaxing it with the learned potential PET-OMat"}, "values": {"band_gap_eV": 0.0, "band_gap_with_spin_orbit_eV": 0.0}, "ground_state": {"method": "r²SCAN", "program": "dft", "energy_above_hull_meV_per_atom": 43, "band_gap_eV": 0.0, "band_gap_with_spin_orbit_eV": 0.0, "magnetic_order": "none"}, "notes_on_the_results": {"notes": ["The valence and conduction bands overlap, by at least 0.40 eV.", "When HSE06 is made self-consistent with spin–orbit coupling, any gap is still under 0.05 eV."]}, "run_times": {"this_property": ["HSE06 single point with band energies (3 atoms, 6×6×6 k-mesh, bands at 3 k-points): 7 s on 16 vCPUs (AMD EPYC).", "HSE06+SOC single point with band energies (3 atoms, 6×6×6 k-mesh, bands at 2 k-points): 58 s on 16 vCPUs (AMD EPYC).", "Together these used 17 vCPU-minutes."]}}